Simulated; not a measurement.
{"formula": "WMn8Ru3", "space_group": "P3m1", "property": "magnetic ground state among collinear orders", "method": {"name": "r²SCAN", "program": "dft", "known_error": "On metals of V to Ni other than oxides and halides in our tests, it told rightly whether a magnet has a net moment or is an antiferromagnet in 82 of 96, made strong magnets' net moments 14% too large on average, and gave moments to 13 of 22 that have no magnetic order. Its competing phases and elements may have used any of our builds. Put on one zero, their energies agreed within 0.13 meV per atom in nine of ten, but about one magnetic run in fifty ended in another state."}, "notes": ["The moments are spins alone, and a site's is that within a sphere whose radius is about 0.4 of its atom's shortest bond.", "A label such as Mn1 counts that element's sites, in the structure's order.", "The values with spin–orbit coupling rest on a further run, with no atom moved and the spins started along c. All the others leave it out.", "Plain r²SCAN's moments in the antiferromagnetic metals that we tested were about right where the measured ones are large, but 1 to 2 μB too high where those are about 2 μB or less. Plain r²SCAN also gives moments, small or large, to many metals that have no magnetic order."], "caution": "Some of these results are doubtful; see the notes after them.", "structure": {"cell": {"a": 4.783, "c": 7.766}, "sites": [["W", "1a", 0, 0, 0], ["Mn", "1b", "1/3", "2/3", 0.0696], ["Mn", "1b", "1/3", "2/3", 0.5704], ["Mn", "3d", 0.1598, 0.8402, 0.321], ["Mn", "3d", 0.5075, 0.4925, 0.8174], ["Ru", "1a", 0, 0, 0.6454], ["Ru", "1c", "2/3", "1/3", 0.1357], ["Ru", "1c", "2/3", "1/3", 0.4989]], "relaxed_in": "r²SCAN", "starting_structure": "a calculated one from the Alexandria database"}, "values": {"magnetic_order": "antiferromagnetic", "kind_of_order_is_decided_in_this_method": true, "net_moment_μB_per_formula_unit": 0.0, "site_moments_μB": {"W": [0.2, -0.2], "Mn1": [2.73, -2.73], "Mn2": [2.84, -2.84], "Mn3": [2.87, -2.87, 2.53, -2.53], "Mn4": [2.7, -2.7, 2.37, -2.37], "Ru1": [0.06, -0.06], "Ru2": [0.08, -0.08], "Ru3": [0.07, -0.07]}, "with_spin_orbit": {"sizes_of_spin_moments_μB": {"W": 0.19, "Mn": {"from": 2.37, "to": 2.86}}}, "without_it_on_the_same_k_points": {"sizes_of_spin_moments_μB": {"W": 0.19, "Mn": {"from": 2.37, "to": 2.87}}}, "list_of_orders": [{"order": "the ground state's order (spins opposed in 2/3 of the Mn4–Mn4 pairs at 2.28 Å, all of the Mn2–Mn4 pairs at 2.40 Å and all of the Mn1–Mn4 pairs at 2.43 Å)", "energy_meV_per_magnetic_atom": -390}, {"order": "spins opposed in 2/3 of the Mn4–Mn4 pairs at 2.28 Å, all of the Mn2–Mn4 pairs at 2.40 Å and none of the Mn1–Mn4 pairs at 2.43 Å", "energy_meV_per_magnetic_atom": -367}, {"order": "spins opposed in 2/3 of the Mn4–Mn4 pairs at 2.28 Å, 2/3 of the Mn2–Mn4 pairs at 2.40 Å and 2/3 of the Mn1–Mn4 pairs at 2.43 Å", "energy_meV_per_magnetic_atom": -308}, {"order": "parallel spins on Mn1, Mn2, Mn3 and Mn4 with W opposed", "energy_meV_per_magnetic_atom": 0}]}, "ground_state": {"method": "r²SCAN", "program": "dft", "energy_above_hull_meV_per_atom": 227}, "notes_on_the_results": {"notes": ["By their coarse meshes of k-points, the list's energies can be several meV off.", "Spins are opposed in 2/3 of the Mn4–Mn4 pairs at 2.28 Å and in 2/3 of the Mn3–Mn3 pairs at 2.29 Å.", "This is the lowest state found from 71 collinear starts. The list's distances and energies, per Mn, are from rougher runs with fewer k-points, on one structure close to the final one. With the two compared states relaxed and with the full k-points, this state lies 127 meV per Mn below the state that parallel spins led to. Some spins of a parallel start turned over by themselves, so there is no relaxed parallel state to compare with. The list leaves out further states, from −289 up.", "By our own fit to the orders' energies, the couplings compete. So a non-collinear order, which this search leaves out, may be lower.", "In its magnetic order, a distortion strains the crystal by up to 0.8% and shifts atoms by up to 0.08 Å, which is averaged out in the structure that is given."]}}